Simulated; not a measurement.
{"series": "A free film of a compound in the phase monoclinic (P2₁/c) with (-101) faces, 3 layers of cations thick, at its crystal's own lattice, bare", "what_changes": "the compound", "about": "These values are gathered from the members' own records, and the series may have further members that aren't given here. A pair of members is compared in the methods that have both. The methods disagree on it if two put it in opposite orders, each by more than any stated margin, and it's otherwise too close to tell if one is within that margin. Signs are counted likewise. A percentage is null where the mean size is within the margin. Agreement between methods doesn't show that they're right.", "quantities": [{"quantity": "the film's energy over the compound's usual crystal, in meV per cation", "methods_and_checks": ["Single points, in VASP unless another code is named, on r²SCAN+rVV10 structures that the learned potential PET-MAD searched, at 0 K with static nuclei. One-shot HSE06 is HSE06's energy and levels on r²SCAN+rVV10's orbitals, without self-consistency. r²SCAN+rVV10's bare surface energies, as means over Wulff shapes, against 17 measured on oxides, nearly all by calorimetry on powders: 28% off on average (our mark is 25%), and 7 are too large in size; the changes between them are 79% off (mark 50%), and 37 of 49 go the right way. This missed our marks. The measurements disagree too: monoclinic ZrO2 has 3.45 J/m² by its heat of solution (Radha et al., 2009), and 1.93 by that of adsorbing water (Drazin and Castro, 2015). r²SCAN+rVV10's shifts of the outer atoms, against 18 from diffraction on TiO2, Al2O3, MgO and ZnO: 64% off on average (our mark is 40%), and 12 are too large in size; 16 of 18 have the right sign. This missed our marks. A search with twice the effort, from another seed, found a lower form, by over 0.02 J/m², in 0 of 40 bare films that keep their phase. The largest gain was 0.00 J/m², or 0% of their mean surface energy. The records give the forms so found, but a film with no such start may have missed as much."], "members": [{"member": "HfO2", "note": "It has left its phase, as it was cut.", "r²SCAN+rVV10": 1194.2, "r²SCAN": 1036.6, "PBEsol": 948.2, "LDA": 1092.5, "one-shot HSE06": 930.1, "HSE06": 926.2}, {"member": "ZrO2", "note": "It has left its phase, as it was cut.", "r²SCAN+rVV10": 1100.2, "r²SCAN": 951.8, "PBEsol": 873.5, "LDA": 1021.8, "one-shot HSE06": 865.2, "HSE06": 863.7}, {"member": "Hf0.5Zr0.5O2", "note": "It has left its phase, as it was cut.", "r²SCAN+rVV10": 1144.2, "r²SCAN": 991.2, "PBEsol": 908.7, "LDA": 1055.0, "one-shot HSE06": 895.0, "HSE06": 892.1}], "agreement": {"margin": 3.0, "all methods": {"on_each_member's_sign": {"agree": 3, "disagree": 0}, "on_each_pair's_order": {"agree": 3, "disagree": 0}}, "r²SCAN against r²SCAN+rVV10": {"on_each_member's_sign": {"agree": 3, "disagree": 0}, "on_each_pair's_order": {"agree": 3, "disagree": 0}, "mean_difference": -153.0, "mean_absolute_difference_as_percent_of_the_mean_size": 13.3, "mean_absolute_difference_in_changes_between_members_as_percent_of_their_mean_size": 9.8}, "PBEsol against r²SCAN+rVV10": {"on_each_member's_sign": {"agree": 3, "disagree": 0}, "on_each_pair's_order": {"agree": 3, "disagree": 0}, "mean_difference": -236.0, "mean_absolute_difference_as_percent_of_the_mean_size": 20.6, "mean_absolute_difference_in_changes_between_members_as_percent_of_their_mean_size": 20.5}, "LDA against r²SCAN+rVV10": {"on_each_member's_sign": {"agree": 3, "disagree": 0}, "on_each_pair's_order": {"agree": 3, "disagree": 0}, "mean_difference": -89.8, "mean_absolute_difference_as_percent_of_the_mean_size": 7.8, "mean_absolute_difference_in_changes_between_members_as_percent_of_their_mean_size": 24.8}, "one-shot HSE06 against r²SCAN+rVV10": {"on_each_member's_sign": {"agree": 3, "disagree": 0}, "on_each_pair's_order": {"agree": 3, "disagree": 0}, "mean_difference": -249.0, "mean_absolute_difference_as_percent_of_the_mean_size": 21.8, "mean_absolute_difference_in_changes_between_members_as_percent_of_their_mean_size": 31.0}, "HSE06 against r²SCAN+rVV10": {"on_each_member's_sign": {"agree": 3, "disagree": 0}, "on_each_pair's_order": {"agree": 3, "disagree": 0}, "mean_difference": -252.0, "mean_absolute_difference_as_percent_of_the_mean_size": 22.0, "mean_absolute_difference_in_changes_between_members_as_percent_of_their_mean_size": 33.5}}}, {"quantity": "the film's gap, in eV", "methods_and_checks": ["Single points, in VASP unless another code is named, on r²SCAN+rVV10 structures that the learned potential PET-MAD searched, at 0 K with static nuclei. One-shot HSE06 is HSE06's energy and levels on r²SCAN+rVV10's orbitals, without self-consistency. The crystals' ionisation energies in HSE06, one-shot or self-consistent, against 9 from photoemission on oxides and GaN: 7% off on average (our mark is 10%), and 3 are too large in size; the changes between them are 71% off (mark 50%), and 24 of 27 go the right way. This missed our marks. A search with twice the effort, from another seed, found a lower form, by over 0.02 J/m², in 0 of 40 bare films that keep their phase. The largest gain was 0.00 J/m², or 0% of their mean surface energy. The records give the forms so found, but a film with no such start may have missed as much. One-shot gaps are wider than self-consistent ones by 10% in TiO2, 32% in CeO2, and within 5% of them in our other compounds that had both."], "members": [{"member": "HfO2", "note": "It has left its phase, as it was cut.", "r²SCAN+rVV10": 4.55, "one-shot HSE06": 5.74, "HSE06": 5.62}, {"member": "ZrO2", "note": "It has left its phase, as it was cut.", "r²SCAN+rVV10": 4.18, "one-shot HSE06": 5.37, "HSE06": 5.29}, {"member": "Hf0.5Zr0.5O2", "note": "It has left its phase, as it was cut.", "r²SCAN+rVV10": 4.25, "one-shot HSE06": 5.46, "HSE06": 5.36}], "agreement": {"margin": 0.05, "all methods": {"on_each_member's_sign": {"agree": 3, "disagree": 0}, "on_each_pair's_order": {"agree": 3, "disagree": 0}}, "one-shot HSE06 against r²SCAN+rVV10": {"on_each_member's_sign": {"agree": 3, "disagree": 0}, "on_each_pair's_order": {"agree": 3, "disagree": 0}, "mean_difference": 1.2, "mean_absolute_difference_as_percent_of_the_mean_size": 27.7, "mean_absolute_difference_in_changes_between_members_as_percent_of_their_mean_size": 5.4}, "HSE06 against r²SCAN+rVV10": {"on_each_member's_sign": {"agree": 3, "disagree": 0}, "on_each_pair's_order": {"agree": 3, "disagree": 0}, "mean_difference": 1.1, "mean_absolute_difference_as_percent_of_the_mean_size": 25.3, "mean_absolute_difference_in_changes_between_members_as_percent_of_their_mean_size": 10.8}}}]}